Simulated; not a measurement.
{"material": "amorphous Bi₅₈Hf₂₄Ta₁₈ oxide", "nominal_atomic_percent": {"Bi": 20.71, "Hf": 8.57, "O": 64.29, "Ta": 6.43}, "how_its_cells_were_made": "The learned potential PET-MAD-S 1.6 cooled 6 melts of about 100 atoms (starting temperature 3600 to 4500 K) at 80 to 98 K/ps, with its pressure corrected to DFT's, to 45% of their starting temperature, and then to 300 K in a few ps. VASP, in r²SCAN+rVV10 without spin, then relaxed each glass's atoms and volume at 0 K. Springs kept the hot anions from pairing. So fast a quench leaves more disorder than a real glass has, and the composition may really crystallise or unmix.", "cells": 6, "density": {"method": "The volume that VASP's r²SCAN+rVV10 gave after the learned potential's quench.", "known_error": "It was 4% from the measured density (root mean square) in 45 oxide glasses and dense films.", "g_per_cm3": 8.69}, "thermal_conductivity": {"method": "Calculated by the harmonic theory of Allen and Feldman, in r²SCAN+rVV10 without spin, by our plane-wave PAW DFT code. That relaxed each cell's atoms again at its volume, to 0.003 eV/Å, and found its force constants by perturbation theory, at 500 eV and Γ. They were interpolated to 4×4×4 wavevectors, with the long-ranged forces of the Born charges. A mode's diffusivity sums its couplings to the others by the heat flux, and we gave that sum's delta function a Gaussian's standard deviation of 0.84 to 0.94 meV, which is four spacings of the lower half of the modes. The modes have Bose–Einstein statistics, and the structure is frozen at every temperature. Anharmonicity, the long free paths of sound waves, any electrons' heat and a film's interfaces are left out.", "known_error": "It usually reads low, and it failed its check on films. For about 55 bulk oxide glasses at room temperature, it gave a median 0.8 of the measured value, and 0.65 to 1.1 for eight in ten. About a quarter of those were measured as diffusivities, which we multiplied by our own heat capacities. For 19 oxide and nitride films the median was 0.8 too, but that range was 0.5 to 1.6, and it predicted the changes between one laboratory's films no better than assuming none. In–Zn and In–Ga–Zn oxides read 0.45 to 0.75, and no oxide of Hf or Zr could be checked. Other temperatures are nearly unchecked, and the cold values can be much lower still, as Si₃N₄'s was at 100 K.", "numerical_tests": "In tests on three to fourteen oxide cells each, other k-points, a higher cutoff or HSE06 moved the value at 300 K by under 2%. Twice the atoms moved Al₂O₃'s by 2%, and SiO₂'s by −1 ± 8%. VASP's force constants, with our own sum, agreed within 3% in two cells.", "cautions": ["Some of these results are doubtful; see the notes after them."], "at_300_k_w_per_m_k": 0.597, "its_standard_error_over_the_cells": 0.02, "by_cell_at_300_k_w_per_m_k": {"1": 0.573, "2": 0.585, "3": 0.672, "4": 0.583, "5": 0.599, "6": 0.567}, "thermal_diffusivity_at_300_k_mm2_per_s": 0.276, "by_temperature_w_per_m_k": {"100 K": 0.313, "150 K": 0.42, "200 K": 0.5, "250 K": 0.557, "300 K": 0.597, "400 K": 0.646, "500 K": 0.672, "600 K": 0.688}, "notes_on_the_results": {"cautions": ["In cell 3, some interpolated modes away from Γ are imaginary, and are left out."]}}, "minimum_thermal_conductivity": {"method": "Cahill and Pohl's formula, for comparison, with the speeds of sound from Voigt's averages of VASP's r²SCAN+rVV10 elastic constants. For those a learned potential proposed how the ions follow a strain.", "known_error": "For about 75 oxides and nitrides, the value at 300 K was a median 1.0 times the measured one, and 0.7 to 1.6 for eight in ten. Such cells' Young's moduli average about a fifth under the measured ones, so the speeds are probably a tenth low.", "longitudinal_and_transverse_speeds_km_per_s": [3.2, 1.72], "at_300_k_w_per_m_k": 0.57, "at_high_temperature_w_per_m_k": 0.6}, "thermodynamics": {"method": "Our harmonic sums over the same r²SCAN+rVV10 modes of our DFT code, at constant volume.", "known_error": "They weren't checked against measurements. They leave out anharmonicity, expansion, the glass transition and the configurational entropy.", "heat_capacity_j_per_g_k": {"100 K": 0.126, "150 K": 0.172, "200 K": 0.207, "250 K": 0.231, "300 K": 0.249, "400 K": 0.271, "500 K": 0.283, "600 K": 0.291}, "vibrational_entropy_at_300_k_j_per_k_and_mole_of_atoms": 25.5, "zero_point_energy_mev_per_atom": 57.6}, "vibrations": {"method": "Our sums over the same harmonic r²SCAN+rVV10 modes and Allen–Feldman diffusivities of our DFT code, with the cells pooled. A participation ratio is 1 where all atoms share a mode's energy equally.", "known_error": "They weren't checked against measurements. In four cells of various glasses, VASP's wavenumbers agreed within about 5 cm⁻¹ (root mean square). So small a cell describes the lowest band poorly, and overstates a localised mode's participation ratio.", "columns": ["per cent of the modes", "their mean diffusivity in mm²/s", "per cent of the conductivity at 300 K", "their mean participation ratio at Γ", "per cent of the infrared intensity at Γ, by the Born charges of every cell"], "by_wavenumber_per_cm": {"0 to 50": [5.8, 0.435, 11.3, 0.22, 0.7], "50 to 100": [13.4, 0.286, 17.1, 0.25, 2.2], "100 to 150": [11.2, 0.241, 11.8, 0.32, 3.8], "150 to 200": [9.3, 0.208, 8.2, 0.34, 4.9], "200 to 250": [7.3, 0.241, 7.2, 0.33, 10.6], "250 to 300": [6.8, 0.304, 8.0, 0.31, 13.7], "300 to 350": [6.6, 0.304, 7.4, 0.3, 10.8], "350 to 400": [6.6, 0.288, 6.6, 0.27, 10.7], "400 to 450": [6.5, 0.278, 5.9, 0.25, 7.8], "450 to 500": [5.9, 0.279, 4.9, 0.24, 8.6], "500 to 550": [5.0, 0.277, 3.8, 0.23, 7.4], "550 to 600": [4.2, 0.298, 3.1, 0.23, 5.8], "600 to 650": [3.7, 0.269, 2.2, 0.2, 4.3], "650 to 700": [2.8, 0.262, 1.5, 0.17, 4.2], "700 to 750": [2.0, 0.199, 0.7, 0.14, 2.1], "750 to 800": [1.4, 0.079, 0.2, 0.08, 1.2], "800 to 850": [1.0, 0.031, 0.0, 0.05, 0.8], "850 to 900": [0.6, 0.012, 0.0, 0.04, 0.5]}}, "dielectric_response": {"method": "Perturbation theory in r²SCAN+rVV10 by our DFT code, on a shifted 2×2×2 mesh, with the ions' part from the harmonic modes at Γ. One soft mode can dominate that part in a cell, so these are medians over every cell.", "known_error": "These weren't themselves checked against measurements. In 356 oxide cells both constants were a median 2% above those of a method in VASP, whose static constant erred by about 25% against measured oxides. That one was 1.6 to 1.8 times too high for five of nine films with much La or Zr, and only 0.4 to 0.6 of the four highest measured constants, those of Nb₂O₅, SrTa₂O₆, LaLuO₃ and a bismuth borate.", "electronic_dielectric_constant": 4.92, "static_dielectric_constant": 29.5, "mean_born_charges_e": {"Bi": 4.16, "Hf": 5.07, "O": -2.61, "Ta": 6.0}}, "run_times": ["r²SCAN+rVV10 relaxation, perturbation theory with a field and Allen–Feldman sums in our DFT code, 6 runs (98 to 103 atoms): 755 to 890 s each on 16 vCPUs (AMD EPYC)."]}